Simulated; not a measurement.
{"formula": "Ca4GdO(BO3)3", "space_group": "Cm", "property": "the elastic constants, and the bulk, shear and Young's moduli", "method": {"name": "small strains, starting from the crystal as relaxed in AM05", "program": "VASP 6.6.1", "run_in": "AM05", "as_run": ["VASP strained the relaxed crystal, in AM05."], "in_general": "The cell is strained slightly along each independent direction, its atoms are relaxed, and the elastic constants are read from the stresses, in the ground state's own method and magnetic order. The moduli are Hill's means for a dense polycrystal at 0 K. They say how a perfect crystal gives at first, and nothing of when it yields or breaks. Our DFT code, VASP or ABINIT gives the forces and stresses, and our own scripts fit the constants to them. Outside our DFT code they also relax the atoms, and they correct VASP's stress for its cutoff."}, "notes": ["VASP strained the relaxed crystal, in AM05."], "values": {"bulk_modulus_in_GPa": 99, "shear_modulus_in_GPa": 42, "Young's_modulus_in_GPa": 110}, "structure": {"cell": {"a": 8.07, "b": 15.993, "c": 3.544, "beta": 101.28}, "sites": [["Ca", "4b", 0, 0.1128, 0], ["Ca", "4b", 0.1224, 0.318, 0.3323], ["Gd", "2a", 0.3589, 0, 0.6751], ["B", "2a", 0.7335, 0, 0.3741], ["B", "4b", 0.3079, 0.1948, 0.7546], ["O", "2a", 0.1863, 0, 0.0947], ["O", "2a", 0.5585, 0, 0.28], ["O", "4b", 0.1501, 0.172, 0.5556], ["O", "4b", 0.3197, 0.4251, 0.4209], ["O", "4b", 0.3257, 0.27, 0.947], ["O", "4b", 0.4463, 0.1428, 0.7562]], "relaxed_in": "AM05", "starting_structure": "a measured one from the Crystallography Open Database"}, "notes_on_the_results": {"notes": ["Elastic constants in GPa (atoms relaxed under strains of about 1%, x along a and y in the plane of a and b): C₁₁ = 162, C₁₂ = 62.8, C₁₃ = 76.7, C₂₂ = 166, C₂₃ = 65.0, C₃₃ = 158, C₄₄ = 29.2, C₅₅ = 42.3, C₆₆ = 49.3, C₁₅ = 1.7, C₂₅ = −0.1, C₃₅ = 3.9, C₄₆ = 4.1.", "A polycrystal, by Hill's mean: bulk modulus 99.5 GPa, shear modulus 42.0 GPa, Young's modulus 110 GPa, Poisson's ratio 0.32."]}, "run_times": {"this_calculation": ["The learned potential PET-OMat, finite-difference Hessian to precondition DFT's relaxation, 9 runs (18 atoms): 15 to 18 s each on 4 vCPUs (AMD EPYC), summing to 2.5 min.", "VASP, AM05 relaxation in a fixed cell for the elastic constants, 9 runs (18 atoms, 81 k-points, spin-polarised): from 4.2 min (3 steps) to 16 min (5 steps) on 32 vCPUs (AMD EPYC), summing to 70 min.", "Together these used 37 vCPU-hours."]}}